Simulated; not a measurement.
{"formula": "CaAl2Si2O7(OH)2·H2O", "space_group": "Cmcm", "property": "the elastic constants, and the bulk, shear and Young's moduli", "method": {"name": "small strains, starting from the crystal as relaxed in revPBE", "program": "our DFT code", "run_in": "revPBE", "as_run": ["Our DFT code strained the relaxed crystal, in revPBE."], "in_general": "The cell is strained slightly along each independent direction, its atoms are relaxed, and the elastic constants are read from the stresses, in the ground state's own method and magnetic order. The moduli are Hill's means for a dense polycrystal at 0 K. They say how a perfect crystal gives at first, and nothing of when it yields or breaks. Our DFT code, VASP or ABINIT gives the forces and stresses, and our own scripts fit the constants to them. Outside our DFT code they also relax the atoms, and they correct VASP's stress for its cutoff."}, "notes": ["Our DFT code strained the relaxed crystal, in revPBE."], "caution": "Some of these results are doubtful; see the notes after them.", "values": {"bulk_modulus_in_GPa": null, "shear_modulus_in_GPa": null, "Young's_modulus_in_GPa": null}, "structure": {"cell": {"a": 5.952, "b": 9.011, "c": 13.338}, "sites": [["Ca", "4c", 0, 0.163, 0.25], ["Al", "8d", 0.25, 0.25, 0], ["H", "8f", 0, 0.0385, 0.5623], ["H", "8f", 0, 0.1623, 0.6888], ["Si", "8f", 0, 0.4819, 0.6323], ["O", "4c", 0, 0.4528, 0.25], ["O", "4c", 0, 0.898, 0.25], ["O", "8f", 0, 0.1453, 0.5521], ["O", "8f", 0, 0.3601, 0.0664], ["O", "16h", 0.2279, 0.3826, 0.6146]], "relaxed_in": "revPBE", "starting_structure": "a measured one from the Crystallography Open Database"}, "notes_on_the_results": {"notes": ["Stiffness: a strain of about 1% moves atoms by up to 0.23 Å, too far for the stresses to be taken as linear in it, so there are no reliable elastic constants. The crystal is very soft along that motion, or unstable. Atoms of the site O2 move furthest, one of them roughly along a, under the strain ε₃ = −1%, ε₆ = +1.5% (x along a and y in the plane of a and b).", "A linear fit to the stresses all the same gives, in GPa, C₁₁ = 198, C₁₂ = 48.8, C₁₃ = 51.0, C₂₂ = 189, C₂₃ = 61.0, C₃₃ = 250, C₄₄ = 52.2, C₅₅ = 51.3, C₆₆ = −23.5 (atoms relaxed under strains of about 1%, x along a and y in the plane of a and b). By those the crystal would be mechanically unstable. These numbers may be far off, and don't count as results."]}, "run_times": {"this_calculation": ["Our DFT code, revPBE relaxation in a fixed cell for the elastic constants, 6 runs (38 atoms, 64 k-points): from 15 s (6 steps) to 77 s (8 steps) on 16 vCPUs, summing to 3.3 min."]}}